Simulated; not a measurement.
{"formula": "SrPt2InSn", "space_group": "P2_1/m", "property": "orbital make-up of the electronic states", "method": {"name": "r²SCAN, with Löwdin's projections of the states", "program": "our DFT code", "known_error": "In our tests on 61 crystals, our DFT code and VASP agreed within 0.05 eV on a centre and 1 point on a share nine times in ten, but another choice of orbitals often changes a share by 10 to 60% of itself, and typically moves a centre by 0.1 eV, or by 0.3 for an early metal's d and 0.7 for a metal's p."}, "notes": ["Our DFT code projects the states on free atoms' orbitals, made orthogonal by Löwdin's method, and our own script averages over energy, so counts and shares are approximate.", "A shell's centre is the mean energy of the middle 80% of its filled states, over all its element's atoms, and its marks are the means around their 10% and 90% points. Its count includes its share of the bonds, so a formally empty shell has one too.", "Energies are from the Fermi level, and states are counted down to −12 eV, or −17 for In 5s, In 5p, Sn 5s and Sn 5p. A shell may have gaps between its marks, so its centre is a mean and needn't be a level. Weight in a distant band can pull a mark far out, and the centre too.", "Densities of states are of both spins, and are converged to about 5%, except beside narrow peaks and in dips. Those at the Fermi level are averaged over about 0.1 eV, so beside a steep edge they take in its tail.", "The rest of the states lies in shells that aren't named, such as most elements' outer s, or in no orbital, as between the atoms. Most metals' empty p shells aren't projected on, so their neighbours' counts and shares take in part of that weight.", "The empty d shell of Sr is projected on for the shares, and not for the counts.", "The d shell of Sr is wide enough to take in part of the neighbours' states, so its weight at the Fermi level can be too high.", "These states are calculated without spin–orbit coupling, which would split In 5p, Pt 5d and Sn 5p."], "structure": {"cell": {"a": 4.848, "b": 4.646, "c": 10.407, "beta": 93.84}, "sites": [["Sr", "2e", 0.2238, 0.25, 0.244], ["Pt", "2e", 0.2731, 0.25, 0.6251], ["Pt", "2e", 0.8329, 0.25, 0.9982], ["In", "2e", 0.3194, 0.25, 0.8847], ["Sn", "2e", 0.7553, 0.25, 0.5033]], "relaxed_in": "r²SCAN", "starting_structure": "a calculated one from the Open Quantum Materials Database"}, "values": {"filled_shells": {"Pt 5d": {"electrons_per_atom": 9.2, "centre_eV": -3.25, "lower_mark_eV": -4.7, "upper_mark_eV": -1.7}, "In 5s": {"electrons_per_atom": 1.4, "centre_eV": -5.79, "lower_mark_eV": -7.8, "upper_mark_eV": -1.2}, "In 5p": {"electrons_per_atom": 2.2, "centre_eV": -2.98, "lower_mark_eV": -5.6, "upper_mark_eV": -0.5}, "Sn 5s": {"electrons_per_atom": 1.5, "centre_eV": -7.65, "lower_mark_eV": -10.0, "upper_mark_eV": -2.1}, "Sn 5p": {"electrons_per_atom": 2.8, "centre_eV": -3.29, "lower_mark_eV": -6.8, "upper_mark_eV": -0.5}}, "states_at_the_fermi_level_per_eV_per_atom": 0.4, "mean_states_per_eV_per_atom_in_ranges_from_the_fermi_level": {"−1.5 to 0 eV": 0.45, "−0.3 to 0 eV": 0.42, "0 to 0.3 eV": 0.4, "0 to 1.5 eV": 0.41}, "shares_at_the_fermi_level_percent": {"Pt 5d": 24, "In 5p": 21, "Sn 5p": 20, "Sr 4d": 17, "In 5s": 5, "Sn 5s": 3, "the rest": 10}, "states_at_the_fermi_level_per_eV_per_atom_of_its_element": {"Sr 4d": 0.34, "Pt 5d": 0.24, "In 5s": 0.092, "In 5p": 0.43, "Sn 5s": 0.055, "Sn 5p": 0.41}}, "ground_state": {"method": "r²SCAN", "program": "our DFT code", "energy_above_hull_meV_per_atom": 31, "magnetic_order": "none"}, "notes_on_the_results": {"notes": ["Within 1.5 eV of the Fermi level the density of states, per eV and atom and averaged over about 0.1 eV, is highest (0.56) at −0.90 eV. Within 1.5 eV of the Fermi level it is lowest (0.38) at +0.55 eV.", "The remaining notes are on the crystal's structure and ground state.", "The crystal lies 31 meV per atom above another structure of this formula, one from OQMD in space group P2_1/m too but with its atoms arranged differently."]}, "run_times": {"this_property": ["Our DFT code, r²SCAN single point with density of states, 2 runs (10 atoms, 256 k-points, 1,372-point k-mesh for the density of states): 44 to 65 s each on 16 vCPUs (AMD EPYC).", "Of these, the runs added for the analysis of the shells (methods run: r²SCAN) used 17 vCPU-minutes.", "Of these, the runs added for the analysis of the Fermi level (methods run: r²SCAN) used 12 vCPU-minutes.", "A calculation may also rest on runs that weren't added for it."]}}